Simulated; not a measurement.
{"formula": "Ni3C", "space_group": "R-3c", "property": "core-level shift in X-ray photoemission", "of": {"line": "Ni 2p", "reference": "NiAl, in space group 221"}, "method": {"name": "r²SCAN without spin–orbit coupling, with a core electron lifted to the Fermi level on one atom in a supercell of 64 atoms, and the valence electrons relaxed (ΔSCF). Our own script subtracts the reference crystal's result", "program": "VASP 6.6.1", "known_error": "In our tests on 43 lines of metals it missed the measured shifts by 0.3 eV on average, and Pd's and Pt's in intermetallics were about 0.6 too high."}, "notes": ["A positive shift is a higher binding energy than the reference's. The initial-state part is from the level's depth in the ground state, and the screening part is positive where the hole is screened less well than in the reference. Satellites, vibrations and surfaces are left out.", "The level's depth is from the crystal's own cell, and the screening part from two runs of the supercell with the same settings, with the hole and without. There the hole's atom is a species of its own, and the others may have softer PAW files.", "The reference was calculated at its measured structure."], "structure": {"cell": {"a": 4.551, "c": 12.817}, "sites": [["Ni", "18e", 0.3273, 0, 0.25], ["C", "6b", 0, 0, 0]], "relaxed_in": "r²SCAN", "starting_structure": "a calculated one from the Materials Project"}, "values": {"binding_energy_from_the_fermi_level_eV": 852.6, "binding_energy_shift_eV": -0.2, "initial_state_part_eV": 0.01, "screening_part_eV": -0.21, "counted_from": "the Fermi level", "reference_counted_from": "the Fermi level"}, "ground_state": {"method": "r²SCAN", "program": "our DFT code", "energy_above_hull_meV_per_atom": 76, "magnetic_order": "none"}, "run_times": {"this_property": ["VASP, r²SCAN ground state with its core levels, 2 runs: 33 s (2 atoms, 8,788 k-points) and 98 s (8 atoms, 11×11×11 k-mesh) on 16 vCPUs.", "VASP, r²SCAN ΔSCF core-level binding energy from a ground state and a core-hole run, 2 runs: 3.7 min (32 atoms, 4×4×4 k-mesh) and 34 min (64 atoms, 50 k-points) on 16 vCPUs.", "Together these used 11 vCPU-hours.", "Its runs, timed or not, include those on its reference."]}}